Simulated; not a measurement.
{"formula": "Ba2FeScO5", "space_group": "P2_1/m", "property": "dielectric response", "method": {"name": "r²SCAN+U (U = 2.5 eV on Fe) finite displacements for the vibrations and the Born charges, by forces and Berry phases, and HSE06 perturbation theory for the electronic permittivity, at 0 K, in its magnetic order and averaged over that order's domains", "program": "dft", "known_error": "In our tests of this method on magnetic insulators in which HSE06 gave a value, most of them with a U, the electronic permittivity was typically 5% from the measured one (12 crystals, whose mean errors reached 10%), and the static one typically 7% (15, many measured at room temperature, whose mean errors reached 21%)."}, "notes": ["Perturbation theory here doesn't take r²SCAN with spin, so the electronic permittivity is HSE06's, on the same structure.", "The indices and the reflectance, at normal incidence, hold well below the gap and above the vibrations, and the polarisability is by Clausius and Mossotti's relation. A single permittivity is a mean over directions, and the single index and the reflectance follow from the mean electronic permittivity. The principal indices are listed lowest first, and the birefringence is their spread.", "Tensors have x along a and y in the plane of a and b, and a Born tensor is that of the atom at its site's listed position, with a row for each direction of the field. An element's sites are numbered in the structure's order.", "The listed frequencies are harmonic, at Γ and transverse, with each degenerate set given once. Stability away from Γ wasn't calculated.", "The remaining notes are on the crystal's structure and ground state.", "In our tests on oxides, the gap in r²SCAN with a U missed measured ones by 0.5 eV on average, and was about as often too wide as too narrow.", "r²SCAN+U can choose the wrong magnetic order, or give one to a crystal that really has none."], "structure": {"cell": {"a": 7.171, "b": 5.888, "c": 7.311, "beta": 115.43}, "sites": [["Ba", "2e", 0.1383, 0.25, 0.3659], ["Ba", "2e", 0.6263, 0.25, 0.8837], ["Fe", "2e", 0.6673, 0.25, 0.3403], ["Sc", "2e", 0.1079, 0.25, 0.8786], ["O", "2a", 0, 0, 0], ["O", "2e", 0.384, 0.25, 0.1695], ["O", "2e", 0.791, 0.25, 0.6225], ["O", "4f", 0.2297, 0.004, 0.7445]], "relaxed_in": "r²SCAN+U (U = 2.5 eV on Fe)", "starting_structure": "a guess, made by putting other elements into another crystal's structure, and relaxing or resizing it with learned potentials"}, "values": {"static_permittivity": 20.2, "electronic_permittivity": 4.01, "ionic_permittivity": 16.1, "refractive_index": 2.0, "principal_refractive_indices": [1.993, 2.003, 2.013], "birefringence": 0.021, "reflectance_below_the_gap": 0.112, "electronic_polarisability_Å3_per_formula_unit": 16.7, "static_permittivity_tensor": [[18.5, 0, 1.4], [0, 23.0, 0], [1.4, 0, 18.9]], "electronic_permittivity_tensor": [[3.97, 0, 0], [0, 4.01, 0], [0, 0, 4.05]], "born_charges_e": [{"site": "Ba1", "mean": 2.69, "tensor": [[2.62, 0, -0.32], [0, 2.7, 0], [-0.19, 0, 2.75]]}, {"site": "Ba2", "mean": 2.7, "tensor": [[2.92, 0, -0.09], [0, 2.7, 0], [-0.24, 0, 2.49]]}, {"site": "Fe", "mean": 2.64, "tensor": [[2.42, 0, 0.39], [0, 2.39, 0], [0.32, 0, 3.1]]}, {"site": "Sc", "mean": 4.38, "tensor": [[4.28, 0, -0.21], [0, 4.71, 0], [-0.06, 0, 4.13]]}, {"site": "O1", "mean": -2.84, "tensor": [[-2.81, -0.79, 0.49], [-0.69, -3.23, 0.47], [0.38, 0.48, -2.47]]}, {"site": "O2", "mean": -2.38, "tensor": [[-2.95, 0, -0.93], [0, -1.76, 0], [-0.73, 0, -2.43]]}, {"site": "O3", "mean": -2.38, "tensor": [[-1.84, 0, 0], [0, -1.74, 0], [-0.15, 0, -3.58]]}, {"site": "O4", "mean": -2.4, "tensor": [[-2.33, 0.54, 0.33], [0.69, -2.89, -0.43], [0.34, -0.34, -1.99]]}], "infrared_active_frequencies_cm-1": [83, 86, 114, 120, 120, 142, 148, 152, 195, 214, 243, 243, 257, 270, 284, 286, 290, 310, 325, 329, 404, 514, 530, 571, 622, 692, 734], "permittivity_that_each_adds": [0.95, 0.01, 0.81, 3.39, 0.54, 1.52, 2.09, 0.01, 0.04, 1.09, 0.0, 0.12, 0.47, 0.18, 0.47, 1.05, 0.0, 1.19, 0.88, 0.0, 0.01, 0.3, 0.51, 0.23, 0.25, 0.01, 0.0], "other_optical_frequencies_cm-1": [51, 83, 86, 87, 100, 116, 138, 144, 149, 187, 192, 206, 215, 271, 278, 293, 312, 368, 379, 389, 569, 582, 604, 718], "highest_polar_longitudinal_frequency_cm-1": 737}, "ground_state": {"method": "r²SCAN+U", "program": "dft", "energy_above_hull_meV_per_atom": 0, "magnetic_order": "antiferromagnetic"}, "notes_on_the_results": {"notes": ["Of the 16.1 that the ions add to the mean permittivity, 3.39 comes from the vibration at 120 cm⁻¹ (kinetic energy 47% O, 32% Ba and 19% Fe), 2.09 from that at 148 cm⁻¹ (40% Ba, 33% O, 14% Sc and 13% Fe) and 1.52 from that at 142 cm⁻¹ (41% Ba, 29% O, 17% Fe and 14% Sc). The lowest vibration that adds 0.1 or more is at 83 cm⁻¹ (92% Ba), and adds 0.95. The polar vibrations' mean frequency, weighted by what each adds and taken over inverse squares, is 149 cm⁻¹.", "The lowest optical vibration's kinetic energy is 73% Ba and 22% O, and the highest one's 95% O.", "The structure's symmetry forbids piezoelectricity.", "For comparison, the crystal was relaxed again and calculated wholly in PBEsol, with a U of 3.5 eV on Fe. Its volume there is 2.3% smaller. Its gap on the k-mesh is then 2.24 eV. That gives a mean electronic permittivity of 4.83 and a static one of 23.1, with the lowest vibration at 50 cm⁻¹. That relaxation, and any run in PBEsol with phonons or Berry phases, count in this record's times, but not in its values."]}, "run_times": {"this_property": ["r²SCAN+U finite-difference Γ-point phonons with their ground state (36 atoms, 30 k-points, spin-polarised): 12 min on 16 vCPUs (AMD EPYC).", "r²SCAN+U single point with Berry-phase polarisation, 55 runs (36 atoms, 4×4×4 k-mesh, spin-polarised): 43 s to 3.0 min each on 16 vCPUs, summing to 98 min.", "HSE06 single point (36 atoms, 12 k-points, spin-polarised): 86 s on 16 vCPUs (Intel Xeon).", "HSE06 DFPT permittivity and Born charges with their ground state (36 atoms, 12 k-points, further k-points of its own for the field's response, spin-polarised): 31 min on 32 vCPUs (Intel Xeon).", "PBEsol+U single point, 2 runs (36 atoms, spin-polarised): 11 s (18 k-points) and 35 s (80 k-points) on 16 vCPUs (AMD EPYC).", "PBEsol+U relaxation (36 atoms, 18 k-points, spin-polarised, 7 steps): 35 s on 16 vCPUs (AMD EPYC).", "PBEsol+U single point with band energies, 3 runs (36 atoms, 80 k-points, spin-polarised): from 36 s (bands at 15 k-points) to 94 s (bands at 107 k-points) on 16 vCPUs (AMD EPYC), summing to 3.0 min.", "PBEsol+U DFPT Γ-point phonons, permittivity and Born charges with their ground state (36 atoms, 36 k-points, further k-points of its own for the field's response, spin-polarised): 8.6 min on 16 vCPUs (Intel Xeon).", "Together these used 50 vCPU-hours."]}}